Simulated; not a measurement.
{"formula": "CeO(SeO4)", "space_group": "C2/c", "property": "band gap under pressure", "method": {"name": "r²SCAN, from cells of slightly less and more volume with the shape and atoms relaxed, at 0 K", "program": "dft", "known_error": "In our tests of r²SCAN on nine mostly stiff crystals without moments, the gap's dE/d ln V was on average 1.0 eV from the measured one and its dE/dP 7 meV per GPa, though a soft crystal's error per GPa can be many times that."}, "notes": ["The remaining notes are on the crystal's structure and ground state.", "The gap in r²SCAN is typically 20 to 30% too narrow, by our tests."], "caution": "Some of these results are doubtful; see the notes after them.", "values": {"gap_slope_with_pressure_meV_per_GPa": -0.5, "gap_slope_with_log_volume_eV": 0.01, "least_direct_gap_slope_with_log_volume_eV": -0.05, "hydrostatic_bulk_modulus_GPa": 11.2}, "structure": {"cell": {"a": 8.484, "b": 8.064, "c": 8.107, "beta": 119.42}, "sites": [["Ce", "4a", 0, 0, 0], ["Se", "4e", 0, 0.3952, 0.25], ["O", "4e", 0, 0.9465, 0.25], ["O", "8f", -0.0118, 0.279, 0.077], ["O", "8f", 0.1805, 0.5118, 0.3334]], "relaxed_in": "r²SCAN", "starting_structure": "a calculated one from the Alexandria database"}, "ground_state": {"method": "r²SCAN", "program": "dft", "energy_above_hull_meV_per_atom": 39, "band_gap_eV": 2.05, "magnetic_order": "none"}, "notes_on_the_results": {"notes": ["With 2% less and more volume (steps of 0.02 in ln V), and the shape and atoms relaxed, the pressure changes by +0.24 and −0.21 GPa, which is a bulk modulus of 11.2 GPa. Each 1% of volume changes a by −0.01%, b by 0.99% and c by 0.02%, and the angles too.", "The r²SCAN gap changes by −1 meV when squeezed and by 0 meV when stretched, so dE/d ln V is 0.01 eV and dE/dP is −0.5 meV per GPa.", "The least direct gap changes by 0 meV when squeezed and by −2 meV when stretched, so its dE/d ln V is −0.05 eV and its dE/dP is 4.5 meV per GPa. The two sides differ, so that slope is rough.", "Its elastic constants give a hydrostatic bulk modulus of 10.6 GPa instead, so the modulus and any slopes are rough.", "A slope of under 1 eV in the volume is within the method's error, so even its sign is unsure.", "The remaining notes are on the crystal's structure and ground state.", "Learned potentials relaxed some other structures of this formula and put them higher, and DFT didn't calculate them, so one may still be lower."]}, "run_times": {"this_property": ["r²SCAN relaxation in a fixed cell, 9 runs (14 atoms, 175 k-points): from 11 s (2 steps) to 53 s (5 steps) on 16 vCPUs (Intel Xeon), summing to 3.9 min.", "r²SCAN single point with band energies, 3 runs (14 atoms, 36 k-points, bands at 60 k-points): 4 to 9 s each on 16 vCPUs, summing to 21 s.", "Together these used 67 vCPU-minutes."]}}